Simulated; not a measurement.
{"formula": "NbCoNiIn", "space_group": "F-43m", "property": "magnetocrystalline anisotropy and orbital moments", "method": {"name": "r²SCAN with spin–orbit coupling, in the projected form, by second variation, summed by tetrahedra", "program": "dft", "known_error": "On 20 ferromagnetic metals in our tests, given their measured structures and orders, it had the measured easy direction for 16 and the anisotropy constant within a factor of two for 10, but another order can reverse its sign. r²SCAN has no unique form for spins that can tilt. On 60 random magnets with small cells, in the DFT code but with smearing, older PAW data and coarser k-meshes, the spin–orbit part in its multicollinear form, which we trust less, differed from the projected form's by a median of 21%, and had the other sign for 6. In the projected form, second variation came within 10% of self-consistent runs for 56 of the 58 of those that had both."}, "notes": ["In the calculated order, spins are opposed in half of the Co–Co pairs at 4.36 Å and in all at 6.16 Å. The real crystal's pattern can be another.", "The anisotropy is for 0 K, and includes the dipolar energy. We haven't tested the orbital moments against measurements.", "The remaining notes are on the crystal's structure and ground state.", "r²SCAN puts the magnetic metals Cr, Fe and Co too low in energy beside many of their compounds, so one that has been made can seem unstable, most of all where that element is among its competing phases.", "r²SCAN can give a metal moments that are too large, or that the real one lacks, and can choose the wrong order."], "caution": "Some of these results are doubtful; see the notes after them.", "values": {"anisotropy_constant_MJ_per_m3": -0.077, "anisotropy_energy_meV_per_magnetic_atom": -0.028, "easy_plane_at_right_angles_to": "[1 −1 1]", "direction_is_clear_of_the_k_point_error": true, "orbital_moments_μB": {"spins along [1 −1 1]": {"Co": 0.058}, "spins along [110]": {"Co": 0.063}}}, "structure": {"cell": {"a": 6.164}, "sites": [["Nb", "4a", 0, 0, 0], ["Co", "4c", 0.25, 0.25, 0.25], ["Ni", "4d", 0.75, 0.75, 0.75], ["In", "4b", 0.5, 0.5, 0.5]], "relaxed_in": "r²SCAN", "starting_structure": "a calculated one from the Alexandria database"}, "ground_state": {"method": "r²SCAN", "program": "dft", "energy_above_hull_meV_per_atom": 55, "magnetic_order": "antiferromagnetic"}, "notes_on_the_results": {"notes": ["Spin–orbit coupling is added to the collinear state by second variation. In r²SCAN the spin moments within atomic spheres are Co ±1.59, Ni ±0.04 μB.", "The spins lie in the plane at right angles to [1 −1 1]. Along [1 −1 1] they cost 0.0282 meV per magnetic atom more, so K = −0.077 MJ/m³, to within about 0.017 from the k-points and how they are summed. The order has less symmetry than the crystal, and this is for the domain whose spins are reversed by the shortest step along [101] and kept by that along [011].", "In meV per magnetic atom, the energy along [110] less that along [1 −1 1] is made of −0.0288 from spin–orbit coupling in second variation with smearing, +0.0124 from removing the smearing and −0.0118 from the dipolar fields between the atoms (without a sample's shape). Half the change in each element's spin–orbit energy is Nb +0.0066, Co −0.0664, Ni −0.0060, In +0.0397. That splits what two elements cause together equally between them, and would add up to the first part if second order were exact.", "Orbital moments are means over a site's atoms, projected on orthogonalised (Löwdin) atomic orbitals, in second variation, and positive where parallel to the atom's spin.", "The elements' parts nearly cancel, so second variation may be far off a self-consistent result.", "The dipolar part is summed over the spin density of the run without spin–orbit coupling. It leaves out each atom's field on itself, taking an atom to be all the points that lie nearest to it. With touching spheres as the atoms, it would be −0.0121 meV per magnetic atom, in place of −0.0118.", "In its projected form, r²SCAN sees the spin density only along the direction that is being tested, so a tilt of the spins away from that direction has no exchange field.", "The finest k-mesh has 3,136 points. The directions' energies are summed on it by tetrahedra, which have no smearing but converge more slowly with the k-mesh. The density, the spin and orbital moments and the elements' shares have a Gaussian smearing of 0.1 eV. The PAW data and the cutoff, of 561 eV, are the defaults of the DFT code.", "The remaining notes are on the crystal's structure and ground state.", "In its magnetic order, a distortion shifts atoms by up to 0.01 Å, which is averaged out in the structure that is given."]}, "run_times": {"this_property": ["r²SCAN single point (8 atoms, 392 k-points, spin-polarised): 14 s on 4 vCPUs (Intel Xeon).", "NumPy and SciPy, dipolar sum over the spin density: 2 s on 4 vCPUs (Intel Xeon).", "r²SCAN single point with force-theorem magnetic anisotropy, continued from the converged state, 2 runs (8 atoms, 392 k-points, spin-polarised): 59 s and 3.1 min (3,136-point k-mesh for the non-self-consistent bands) on 4 vCPUs (Intel Xeon).", "Together these used 18 vCPU-minutes."]}}